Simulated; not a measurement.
{"formula": "CaYPdAu", "space_group": "F-43m", "property": "orbital make-up of the electronic states", "method": {"name": "r²SCAN, with Löwdin's projections of the states", "program": "our DFT code", "known_error": "In our tests on 61 crystals, our DFT code and VASP agreed within 0.05 eV on a centre and 1 point on a share nine times in ten, but another choice of orbitals often changes a share by 10 to 60% of itself, and typically moves a centre by 0.1 eV, or by 0.3 for an early metal's d and 0.7 for a metal's p."}, "notes": ["Our DFT code projects the states on free atoms' orbitals, made orthogonal by Löwdin's method, and our own script averages over energy, so counts and shares are approximate.", "A shell's centre is the mean energy of the middle 80% of its filled states, over all its element's atoms, and its marks are the means around their 10% and 90% points. Its count includes its share of the bonds, so a formally empty shell has one too.", "Energies are from the Fermi level, and states are counted down to −12 eV, or −17 for Y 4d. A shell may have gaps between its marks, so its centre is a mean and needn't be a level. Weight in a distant band can pull a mark far out, and the centre too.", "Densities of states are of both spins, and are converged to about 5%, except beside narrow peaks and in dips. Those at the Fermi level are averaged over about 0.1 eV, so beside a steep edge they take in its tail.", "The rest of the states lies in shells that aren't named, such as most elements' outer s, or in no orbital, as between the atoms. Most metals' empty p shells aren't projected on, so their neighbours' counts and shares take in part of that weight.", "The empty d shell of Ca is projected on for the shares, and not for the counts.", "The d shells of Ca and Y are wide enough to take in part of the neighbours' states, so their weight in the filled states and at the Fermi level can be too high.", "These states are calculated without spin–orbit coupling, which would split Au 5d."], "structure": {"cell": {"a": 7.073}, "sites": [["Ca", "4a", 0, 0, 0], ["Y", "4b", 0.5, 0.5, 0.5], ["Pd", "4c", 0.25, 0.25, 0.25], ["Au", "4d", 0.75, 0.75, 0.75]], "relaxed_in": "r²SCAN", "starting_structure": "a calculated one from the Alexandria database"}, "values": {"filled_shells": {"Y 4d": {"electrons_per_atom": 2.2, "centre_eV": -2.33, "lower_mark_eV": -5.2, "upper_mark_eV": -0.2}, "Pd 4d": {"electrons_per_atom": 9.5, "centre_eV": -3.01, "lower_mark_eV": -3.7, "upper_mark_eV": -2.4}, "Au 5d": {"electrons_per_atom": 9.7, "centre_eV": -5.08, "lower_mark_eV": -5.3, "upper_mark_eV": -4.5}}, "states_at_the_fermi_level_per_eV_per_atom": 0.55, "mean_states_per_eV_per_atom_in_ranges_from_the_fermi_level": {"−1.5 to 0 eV": 0.36, "−0.3 to 0 eV": 0.57, "0 to 0.3 eV": 0.59, "0 to 1.5 eV": 0.61}, "shares_at_the_fermi_level_percent": {"Y 4d": 41, "Ca 3d": 16, "Pd 4d": 7, "Au 5d": 3, "the rest": 33}, "states_at_the_fermi_level_per_eV_per_atom_of_its_element": {"Ca 3d": 0.35, "Y 4d": 0.9, "Pd 4d": 0.15, "Au 5d": 0.065}}, "ground_state": {"method": "r²SCAN", "program": "our DFT code", "energy_above_hull_meV_per_atom": 70, "magnetic_order": "none"}, "notes_on_the_results": {"notes": ["Within 1.5 eV of the Fermi level the density of states, per eV and atom and averaged over about 0.1 eV, is highest (0.70) at +1.30 eV. Within 1.5 eV of the Fermi level it is lowest (0.17) at −1.00 eV."]}, "run_times": {"this_property": ["Our DFT code, r²SCAN single point with density of states, 2 runs (4 atoms, 9×9×9 k-mesh, 16×16×16 k-mesh for the density of states): 39 to 40 s each on 4 vCPUs (Intel Xeon).", "Of these, the runs added for the analysis of the shells (methods run: r²SCAN) used 2.6 vCPU-minutes.", "Of these, the runs added for the analysis of the Fermi level (methods run: r²SCAN) used 2.7 vCPU-minutes.", "A calculation may also rest on runs that weren't added for it."]}}